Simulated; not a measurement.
{"formula": "Mn3Rh13", "space_group": "Amm2", "property": "magnetic ground state among collinear orders", "method": {"name": "r²SCAN", "program": "dft", "known_error": "On metals of V to Ni other than oxides and halides in our tests, it told rightly whether a magnet has a net moment or is an antiferromagnet in 82 of 96, made strong magnets' net moments 14% too large on average, and gave moments to 13 of 22 that have no magnetic order. Its competing phases and elements may have used any of our builds. Put on one zero, their energies agreed within 0.13 meV per atom in nine of ten, but about one magnetic run in fifty ended in another state."}, "notes": ["The moments are spins alone, and a site's is that within a sphere whose radius is about 0.4 of its atom's shortest bond.", "A label such as Mn1 counts that element's sites, in the structure's order.", "Plain r²SCAN's moments in the antiferromagnetic metals that we tested were about right where the measured ones are large, but 1 to 2 μB too high where those are about 2 μB or less. Plain r²SCAN also gives moments, small or large, to many metals that have no magnetic order."], "caution": "Some of these results are doubtful; see the notes after them.", "structure": {"cell": {"a": 7.634, "b": 7.553, "c": 7.619}, "sites": [["Mn", "2a", 0, 0, 0], ["Mn", "4c", 0.2516, 0, 0.2551], ["Rh", "2a", 0, 0, 0.5066], ["Rh", "2b", 0.5, 0, 0.0015], ["Rh", "2b", 0.5, 0, 0.5035], ["Rh", "4c", 0.2497, 0, 0.7535], ["Rh", "4d", 0, 0.2484, 0.2525], ["Rh", "4e", 0.5, 0.2502, 0.2541], ["Rh", "8f", 0.2505, 0.2498, 0.0036]], "relaxed_in": "r²SCAN", "starting_structure": "a calculated one from the Alexandria database"}, "values": {"magnetic_order": "antiferromagnetic", "kind_of_order_is_decided_in_this_method": true, "net_moment_μB_per_formula_unit": 0.0, "site_moments_μB": {"Mn1": [3.73, -3.73], "Mn2": [3.72, -3.72], "Rh1": [0.16, -0.16], "Rh4": [0.16, -0.16], "Rh5": [0.1, -0.1], "Rh7": [0.1, -0.1]}, "list_of_orders": [{"order": "spins opposed in all of the Mn1–Mn2 pairs at 2.81 Å, none of the Mn2–Mn2 pairs at 3.75 Å and half of the Mn1–Mn2 pairs at 4.62 Å", "energy_meV_per_magnetic_atom": -92}, {"order": "the ground state's order (spins opposed in all of the Mn1–Mn2 pairs at 2.81 Å, all of the Mn2–Mn2 pairs at 3.75 Å and all of the Mn1–Mn2 pairs at 4.62 Å)", "energy_meV_per_magnetic_atom": -90}, {"order": "spins opposed in all of the Mn1–Mn2 pairs at 2.81 Å, all of the Mn2–Mn2 pairs at 3.75 Å and none of the Mn1–Mn2 pairs at 4.62 Å", "energy_meV_per_magnetic_atom": -68}, {"order": "parallel spins on Mn1 and Mn2 with Rh3 opposed", "energy_meV_per_magnetic_atom": 0}]}, "ground_state": {"method": "r²SCAN", "program": "dft", "energy_above_hull_meV_per_atom": 22}, "notes_on_the_results": {"notes": ["By their coarse meshes of k-points, the list's energies can be several meV off.", "Spins are opposed in all of the Mn1–Mn2 pairs at 2.73 Å and in all of the Mn2–Mn2 pairs at 3.79 Å. The spins form alternating (100) layers, 1.9 to 3.8 Å apart.", "This is the lowest state found from 14 collinear starts. The list's distances and energies, per Mn, are from rougher runs with fewer k-points, on the structure relaxed from parallel spins. With the two compared states relaxed and with the full k-points, this state lies 102 meV per Mn below the state whose large Mn spins are parallel. The order that is lowest in the list ends 0.7 meV per Mn above this one. The list leaves out further states, from −59 up."]}}